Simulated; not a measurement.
{"series": "Ions by the loss of NCO from Al(NCO)ₙ, in the gas", "what_changes": "the number of NCO ligands, n", "about": "These values are gathered from the members' own records, and the series may have further members that aren't given here. A pair of members is compared in the methods that have both. The methods disagree on it if two put it in opposite orders, each by more than any stated margin, and it's otherwise too close to tell if one is within that margin. Signs are counted likewise. A percentage is null where the mean size is within the margin. Agreement between methods doesn't show that they're right.", "quantities": [{"quantity": "the threshold at 0 K of dissociative attachment, with the electron on what is lost, in eV", "methods_and_checks": ["A threshold is the least energy that an electron has to bring for the parts at rest, with no barrier or resonance calculated, and a negative one means that the step gives out energy. Single points in PySCF, in a triple-zeta basis with diffuse functions (quadruple zeta for CCSD(T)), on ωB97X-D3(BJ) structures, with a shared spin–orbit shift and, unless the value is vertical, zero-point energy. A member may never have been made. Each ion has the lowest form that any start reached. Other isomers weren't searched for, and may lie lower. Thresholds of attachment aren't checked against measurements."], "members": [{"member": "e⁻ + Al(NCO) → Al + NCO⁻", "ωB97M-V": 1.86, "PBE0-D3(BJ)": 1.77, "r²SCAN-D4": 1.79, "B2GP-PLYP-D3(BJ)": 1.79, "CCSD(T)": 1.71}, {"member": "e⁻ + Al(NCO)2 → Al(NCO) + NCO⁻", "ωB97M-V": -0.47, "PBE0-D3(BJ)": -0.09, "r²SCAN-D4": 0.11, "B2GP-PLYP-D3(BJ)": -0.23, "CCSD(T)": -0.38}, {"member": "e⁻ + Al(NCO)3 → Al(NCO)2 + NCO⁻", "ωB97M-V": 1.9, "PBE0-D3(BJ)": 1.76, "r²SCAN-D4": 1.76, "B2GP-PLYP-D3(BJ)": 1.81, "CCSD(T)": 1.77}], "agreement": {"margin": 0.05, "all methods": {"on_each_member's_sign": {"agree": 2, "disagree": 1}, "on_each_pair's_order": {"agree": 2, "disagree": 0, "too_close_to_tell": 1}}, "PBE0-D3(BJ) against ωB97M-V": {"on_each_member's_sign": {"agree": 3, "disagree": 0}, "on_each_pair's_order": {"agree": 2, "disagree": 0, "too_close_to_tell": 1}, "mean_difference": 0.05, "mean_absolute_difference_as_percent_of_the_mean_size": 14.4, "mean_absolute_difference_in_changes_between_members_as_percent_of_their_mean_size": 21.9}, "r²SCAN-D4 against ωB97M-V": {"on_each_member's_sign": {"agree": 2, "disagree": 1}, "on_each_pair's_order": {"agree": 2, "disagree": 0, "too_close_to_tell": 1}, "mean_difference": 0.123, "mean_absolute_difference_as_percent_of_the_mean_size": 18.7, "mean_absolute_difference_in_changes_between_members_as_percent_of_their_mean_size": 30.4}, "B2GP-PLYP-D3(BJ) against ωB97M-V": {"on_each_member's_sign": {"agree": 3, "disagree": 0}, "on_each_pair's_order": {"agree": 2, "disagree": 0, "too_close_to_tell": 1}, "mean_difference": 0.0267, "mean_absolute_difference_as_percent_of_the_mean_size": 9.5, "mean_absolute_difference_in_changes_between_members_as_percent_of_their_mean_size": 13.9}, "CCSD(T) against ωB97M-V": {"on_each_member's_sign": {"agree": 3, "disagree": 0}, "on_each_pair's_order": {"agree": 2, "disagree": 0, "too_close_to_tell": 1}, "mean_difference": -0.0633, "mean_absolute_difference_as_percent_of_the_mean_size": 8.7, "mean_absolute_difference_in_changes_between_members_as_percent_of_their_mean_size": 10.1}}}, {"quantity": "the threshold at 0 K of dissociative ionisation, in eV", "methods_and_checks": ["A threshold is the least energy that an electron has to bring for the parts at rest, with no barrier or resonance calculated, and a negative one means that the step gives out energy. Single points in PySCF, in a triple-zeta basis with diffuse functions (quadruple zeta for CCSD(T)), on ωB97X-D3(BJ) structures, with a shared spin–orbit shift and, unless the value is vertical, zero-point energy. A member may never have been made. Each ion has the lowest form that any start reached. Other isomers weren't searched for, and may lie lower. The check that follows covers only the members that are marked as within it. On 16 measured thresholds of dissociative ionisation (of halomethanes, three hydrides and three carbonyls), ωB97M-V is off by a mean of 0.25 eV (2.1%), which passes the limit of 3% that was set beforehand, as do its trends."], "members": [{"member": "e⁻ + Al(NCO) → Al⁺ + NCO + 2 e⁻", "ωB97M-V": 11.0, "PBE0-D3(BJ)": 11.27, "r²SCAN-D4": 11.3, "B2GP-PLYP-D3(BJ)": 11.26, "CCSD(T)": 11.26}, {"member": "e⁻ + Al(NCO)2 → Al(NCO)⁺ + NCO + 2 e⁻", "ωB97M-V": 12.21, "PBE0-D3(BJ)": 12.34, "r²SCAN-D4": 12.3, "B2GP-PLYP-D3(BJ)": 12.38, "CCSD(T)": 12.34}, {"member": "e⁻ + Al(NCO)3 → Al(NCO)2⁺ + NCO + 2 e⁻", "ωB97M-V": 12.84, "PBE0-D3(BJ)": 12.87, "r²SCAN-D4": 12.86, "B2GP-PLYP-D3(BJ)": 12.99, "CCSD(T)": 12.95}], "agreement": {"margin": 0.05, "all methods": {"on_each_member's_sign": {"agree": 3, "disagree": 0}, "on_each_pair's_order": {"agree": 3, "disagree": 0}}, "PBE0-D3(BJ) against ωB97M-V": {"on_each_member's_sign": {"agree": 3, "disagree": 0}, "on_each_pair's_order": {"agree": 3, "disagree": 0}, "mean_difference": 0.143, "mean_absolute_difference_as_percent_of_the_mean_size": 1.2, "mean_absolute_difference_in_changes_between_members_as_percent_of_their_mean_size": 13.0}, "r²SCAN-D4 against ωB97M-V": {"on_each_member's_sign": {"agree": 3, "disagree": 0}, "on_each_pair's_order": {"agree": 3, "disagree": 0}, "mean_difference": 0.137, "mean_absolute_difference_as_percent_of_the_mean_size": 1.1, "mean_absolute_difference_in_changes_between_members_as_percent_of_their_mean_size": 15.2}, "B2GP-PLYP-D3(BJ) against ωB97M-V": {"on_each_member's_sign": {"agree": 3, "disagree": 0}, "on_each_pair's_order": {"agree": 3, "disagree": 0}, "mean_difference": 0.193, "mean_absolute_difference_as_percent_of_the_mean_size": 1.6, "mean_absolute_difference_in_changes_between_members_as_percent_of_their_mean_size": 6.0}, "CCSD(T) against ωB97M-V": {"on_each_member's_sign": {"agree": 3, "disagree": 0}, "on_each_pair's_order": {"agree": 3, "disagree": 0}, "mean_difference": 0.167, "mean_absolute_difference_as_percent_of_the_mean_size": 1.4, "mean_absolute_difference_in_changes_between_members_as_percent_of_their_mean_size": 8.2}}}, {"quantity": "the threshold at 0 K of dissociative attachment, with the electron on what remains, in eV", "methods_and_checks": ["A threshold is the least energy that an electron has to bring for the parts at rest, with no barrier or resonance calculated, and a negative one means that the step gives out energy. Single points in PySCF, in a triple-zeta basis with diffuse functions (quadruple zeta for CCSD(T)), on ωB97X-D3(BJ) structures, with a shared spin–orbit shift and, unless the value is vertical, zero-point energy. A member may never have been made. Each ion has the lowest form that any start reached. Other isomers weren't searched for, and may lie lower. Thresholds of attachment aren't checked against measurements."], "members": [{"member": "e⁻ + Al(NCO) → Al⁻ + NCO", "ωB97M-V": 5.03, "PBE0-D3(BJ)": 4.68, "r²SCAN-D4": 4.56, "B2GP-PLYP-D3(BJ)": 5.08, "CCSD(T)": 4.86}, {"member": "e⁻ + Al(NCO)2 → Al(NCO)⁻ + NCO", "ωB97M-V": 2.92, "PBE0-D3(BJ)": 2.96, "r²SCAN-D4": 3.05, "B2GP-PLYP-D3(BJ)": 3.17, "CCSD(T)": 2.94}, {"member": "e⁻ + Al(NCO)3 → Al(NCO)2⁻ + NCO", "ωB97M-V": 2.92, "PBE0-D3(BJ)": 2.91, "r²SCAN-D4": 2.99, "B2GP-PLYP-D3(BJ)": 3.1, "CCSD(T)": 2.87}], "agreement": {"margin": 0.05, "all methods": {"on_each_member's_sign": {"agree": 3, "disagree": 0}, "on_each_pair's_order": {"agree": 2, "disagree": 0, "too_close_to_tell": 1}}, "PBE0-D3(BJ) against ωB97M-V": {"on_each_member's_sign": {"agree": 3, "disagree": 0}, "on_each_pair's_order": {"agree": 2, "disagree": 0, "too_close_to_tell": 1}, "mean_difference": -0.107, "mean_absolute_difference_as_percent_of_the_mean_size": 3.7, "mean_absolute_difference_in_changes_between_members_as_percent_of_their_mean_size": 18.5}, "r²SCAN-D4 against ωB97M-V": {"on_each_member's_sign": {"agree": 3, "disagree": 0}, "on_each_pair's_order": {"agree": 2, "disagree": 0, "too_close_to_tell": 1}, "mean_difference": -0.09, "mean_absolute_difference_as_percent_of_the_mean_size": 6.2, "mean_absolute_difference_in_changes_between_members_as_percent_of_their_mean_size": 28.4}, "B2GP-PLYP-D3(BJ) against ωB97M-V": {"on_each_member's_sign": {"agree": 3, "disagree": 0}, "on_each_pair's_order": {"agree": 2, "disagree": 0, "too_close_to_tell": 1}, "mean_difference": 0.16, "mean_absolute_difference_as_percent_of_the_mean_size": 4.4, "mean_absolute_difference_in_changes_between_members_as_percent_of_their_mean_size": 9.5}, "CCSD(T) against ωB97M-V": {"on_each_member's_sign": {"agree": 3, "disagree": 0}, "on_each_pair's_order": {"agree": 2, "disagree": 0, "too_close_to_tell": 1}, "mean_difference": -0.0667, "mean_absolute_difference_as_percent_of_the_mean_size": 2.2, "mean_absolute_difference_in_changes_between_members_as_percent_of_their_mean_size": 9.0}}}]}